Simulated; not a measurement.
{"formula": "Pb2SiS4", "space_group": "P2_1/c", "property": "electronic permittivity and Born charges", "method": {"name": "HSE06 perturbation theory, with the ions held, on the structure from r²SCAN", "program": "dft", "known_error": "In our tests of HSE06 on 19 crystals without moments, the electronic permittivity was typically 2% from the measured one, and at worst 35% too low."}, "notes": ["The indices and the reflectance, at normal incidence, hold well below the gap and above the vibrations, and the polarisability is by Clausius and Mossotti's relation. A single permittivity is a mean over directions, and the single index and the reflectance follow from the mean electronic permittivity. The principal indices are listed lowest first, and the birefringence is their spread.", "Tensors have x along a and y in the plane of a and b, and a Born tensor is that of the atom at its site's listed position, with a row for each direction of the field. An element's sites are numbered in the structure's order.", "The structure's stability wasn't tested in HSE06.", "The values leave out spin–orbit coupling.", "The remaining notes are on the crystal's structure and ground state.", "The gap in r²SCAN is typically 20 to 30% too narrow, by our tests.", "With spin–orbit coupling a gap in r²SCAN is usually too narrow, so it needn't be nearer the real one than the gap without."], "caution": "Some of these results are doubtful; see the notes after them.", "values": {"electronic_permittivity": 6.52, "refractive_index": 2.55, "principal_refractive_indices": [2.467, 2.551, 2.637], "birefringence": 0.171, "reflectance_below_the_gap": 0.191, "electronic_polarisability_Å3_per_formula_unit": 28.0, "electronic_permittivity_tensor": [[6.16, 0, 0.25], [0, 6.51, 0], [0.25, 0, 6.88]], "born_charges_e": [{"site": "Pb1", "mean": 3.63, "tensor": [[3.94, 0.1, 0.06], [0.06, 3.23, -0.18], [0.21, -0.29, 3.73]]}, {"site": "Pb2", "mean": 3.38, "tensor": [[2.52, -0.36, 0.18], [0.02, 3.43, -0.23], [-0.01, -0.5, 4.19]]}, {"site": "Si", "mean": 2.41, "tensor": [[2.4, -0.64, 0.52], [-0.1, 2.69, 0.65], [0.41, 0.18, 2.14]]}, {"site": "S1", "mean": -2.58, "tensor": [[-2.07, 0.13, -0.49], [0.32, -2.48, 0], [-0.64, 0.31, -3.19]]}, {"site": "S2", "mean": -2.26, "tensor": [[-1.88, 0.38, 0.32], [0.3, -2.85, 0.1], [0.47, -0.22, -2.05]]}, {"site": "S3", "mean": -2.35, "tensor": [[-2.54, -0.35, -0.52], [-0.27, -1.99, 0.23], [-0.26, 0.2, -2.52]]}, {"site": "S4", "mean": -2.23, "tensor": [[-2.37, -0.57, -0.07], [-0.53, -2.03, -0.75], [-0.18, -0.87, -2.29]]}]}, "structure": {"cell": {"a": 6.637, "b": 6.823, "c": 16.862, "beta": 108.56}, "sites": [["Pb", "4e", 0.2436, 0.2949, 0.0215], ["Pb", "4e", 0.2641, 0.1739, 0.7897], ["Si", "4e", 0.2103, 0.7419, 0.3977], ["S", "4e", -0.0056, 0.489, 0.1396], ["S", "4e", -0.0153, 0.5099, 0.6243], ["S", "4e", 0.3807, 0.7221, 0.0273], ["S", "4e", 0.42, 0.7161, 0.3251]], "relaxed_in": "r²SCAN", "starting_structure": "a measured one from the Crystallography Open Database"}, "ground_state": {"method": "r²SCAN", "program": "dft", "energy_above_hull_meV_per_atom": 5, "magnetic_order": "none"}, "notes_on_the_results": {"notes": ["Those differ slightly, which adds to the error of any difference between the runs, and can by itself fail a check.", "The field's first k-mesh was too coarse, so HSE06's response is from a finer one.", "The remaining notes are on the crystal's structure and ground state.", "Its volume ends 6% larger than in the measured structure from which it began, which is beyond the usual error.", "The crystal lies 5 meV per atom above another structure of this formula, one built by analogy with a form of Pb₂SiSe₄, in space group P2_1/c too but with its atoms arranged differently."]}, "run_times": {"this_property": ["HSE06 single point (28 atoms, 9 k-points): 22 s on 16 vCPUs (AMD EPYC).", "HSE06 DFPT permittivity and Born charges with their ground state (28 atoms, 9 k-points): 18 min on 32 vCPUs (Intel Xeon).", "r²SCAN DFPT permittivity and Born charges with their ground state (28 atoms, 9 k-points): 2.3 min on 16 vCPUs (Intel Xeon).", "r²SCAN DFPT permittivity and Born charges with their ground state (28 atoms, 24 k-points, further k-points of its own for the field's response): 31 s on 16 vCPUs (AMD EPYC).", "HSE06 DFPT permittivity and Born charges with their ground state (28 atoms, 24 k-points, further k-points of its own for the field's response): 7.4 min on 32 vCPUs (Intel Xeon).", "Together these used 14 vCPU-hours."]}}